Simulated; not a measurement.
{"formula": "Ag2Cr3TaS8", "space_group": "Pm", "property": "altermagnetism and spin splitting", "method": {"name": "r²SCAN", "program": "dft", "known_error": "Its classing of a given order agreed with a second analysis for all 137 antiferromagnets in our tests, so it is as sure as the calculated order and structure."}, "notes": ["The values leave out spin–orbit coupling.", "The remaining notes are on the crystal's structure and ground state.", "Without a U, r²SCAN can turn an insulating sulfide or selenide with moments into a metal, as r²SCAN did GaV₄S₈ in our tests, though most such metals had no gap in HSE06 either.", "r²SCAN can give a metal moments that are too large, or that the real one lacks, and can choose the wrong order."], "caution": "The crystal's structure or ground state is in some doubt; see the notes after the results.", "structure": {"cell": {"a": 5.946, "b": 3.454, "c": 13.751, "beta": 99.82}, "sites": [["Ag", "1a", 0, 0, 0], ["Ag", "1b", 0.3497, 0.5, 0.556], ["Cr", "1a", -0.0555, 0, 0.7731], ["Cr", "1b", 0.9514, 0.5, 0.2751], ["Cr", "1b", 0.4098, 0.5, 0.7821], ["Ta", "1a", 0.4841, 1, 0.2775], ["S", "1b", 0.3246, 0.5, 0.3776], ["S", "1a", 0.3043, 0, 0.8826], ["S", "1b", 0.588, 0.5, 0.1661], ["S", "1a", 0.5569, 0, 0.684], ["S", "1a", 0.0819, 1, 0.179], ["S", "1b", 0.0502, 0.5, 0.6724], ["S", "1b", 0.7978, 0.5, 0.8711], ["S", "1a", 0.8391, 1, 0.3828]], "relaxed_in": "r²SCAN", "starting_structure": "a calculated one from the Materials Project"}, "values": {"is_altermagnet": false, "largest_spin_moment_within_a_sphere_μB": 2.65}, "ground_state": {"method": "r²SCAN", "program": "dft", "energy_above_hull_meV_per_atom": 49, "magnetic_order": "antiferromagnetic"}, "notes_on_the_results": {"notes": ["In the calculated order, spins are opposed in all of the Cr1–Cr3 pairs at 3.25 Å and in none of the Cr1–Cr1 pairs at 3.45 Å. An element's sites are numbered as they come in the structure. The real crystal's pattern can be another.", "It isn't an altermagnet, since a translation takes one spin's atoms to the other's, which makes the two spins' bands the same at every k-point. None of the orders that were searched is one.", "The remaining notes are on the crystal's structure and ground state.", "The crystal's relaxation moved far from the starting structure.", "The crystal lies 49 meV per atom above another structure of this formula, one from the Materials Project in space group Pmna."]}}